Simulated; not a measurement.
{"formula": "Sr2ZnGe2O7", "space_group": "P-42_1m", "property": "surface energy and band edges", "of": {"face": "(1 0 0)", "termination": "O, with Sr at 1.27 Å beneath it as cut"}, "method": {"name": "r²SCAN on a slab, with HSE06 for the band edges that are marked so", "program": "dft", "known_error": "In our tests on ten faces, ionisation energies were on average 0.4 eV off in HSE06 and 0.8 in r²SCAN, and up to 1.1 and 1.7 too low (MgO), and seven faces' affinities 0.3 and 0.4 eV off on average, and up to 0.9 and 1.2; the surface energy is untested."}, "notes": ["The band edges are the crystal's own, and leave out the face's states in the gap.", "The cut isn't flat, but goes round some atoms.", "The cut breaks 13.8 Sr–O (2.57 to 2.58 Å) and 4.6 Zn–O (1.95 Å) bonds per nm², for the two new faces together.", "The slab is bare and stoichiometric. A learned potential (PET-OMat) chose its cut and starting positions, from which r²SCAN relaxed it, with its middle held. A reconstruction may have been missed.", "The remaining notes are on the crystal's structure and ground state.", "The gap in r²SCAN is typically 20 to 30% too narrow, by our tests."], "caution": "Some of these results are doubtful; see the notes after them.", "values": {"surface_energy_J_per_m2": 1.14, "ionisation_energy_eV": 7.31, "electron_affinity_eV": 3.53, "ionisation_energy_hse06_eV": 8.27, "electron_affinity_hse06_eV": 3.24, "gap_at_face_eV": 2.98, "filled_surface_states_above_valence_top_eV": 0.79, "tensile_surface_stress_averaged_over_directions_N_per_m": 0.9, "outer_atoms_move_out_from_slab_middle_A": {"O": -0.28}}, "structure": {"cell": {"a": 8.153, "c": 5.33}, "sites": [["Sr", "4e", 0.1651, 0.6651, 0.4932], ["Zn", "2a", 0, 0, 0], ["Ge", "4e", 0.3569, 0.8569, 0.0474], ["O", "2c", 0, 0.5, 0.8199], ["O", "4e", 0.3616, 0.8616, 0.7245], ["O", "8f", 0.082, 0.1787, 0.7931]], "relaxed_in": "r²SCAN", "starting_structure": "a measured one from the Crystallography Open Database", "slab": {"atoms": 72, "thickness_A": 24.5, "surface_cell": {"a": 5.33, "b": 8.15, "gamma": 90.0}}}, "ground_state": {"method": "r²SCAN", "program": "dft", "energy_above_hull_meV_per_atom": 0, "magnetic_order": "none"}, "notes_on_the_results": {"notes": ["Relaxing moves O atoms by up to 1.0 Å, so the values are of a face that has rearranged, and may no longer end as it was cut.", "Another cut of this face gives 1.22 J/m²."]}, "run_times": {"this_property": ["The learned potential PET-OMat, first guess at the structure, which DFT may not use (24 atoms): 9 s on 4 vCPUs (AMD EPYC).", "The learned potential PET-OMat, screening and relaxations of candidate slabs, 3 runs (at most 128 atoms): from 3.0 min (1 face) to 16 min (12 faces) on 16 vCPUs (AMD EPYC), summing to 23 min.", "r²SCAN relaxation in a fixed cell, 2 runs (cell with vacuum, 7 steps): 1.7 min (72 atoms, 4 k-points) and 1.9 min (48 atoms, 8 k-points) on 4 vCPUs.", "r²SCAN single point, 4 runs: from 16 s (24 atoms, 40 k-points) to 3.5 min (72 atoms, 9 k-points, cell with vacuum) on 4 vCPUs, summing to 6.5 min.", "r²SCAN relaxation in a fixed cell, 6 runs (cell with vacuum): from 44 s (48 atoms, 8 k-points, 8 steps) to 2.4 min (144 atoms, 4 k-points, 8 steps) on 16 vCPUs (AMD EPYC), summing to 7.9 min.", "r²SCAN single point, 10 runs (cell with vacuum): from 19 s (48 atoms, 6 k-points) to 95 s (144 atoms, 6 k-points) on 16 vCPUs (AMD EPYC), summing to 7.5 min.", "r²SCAN single point, 3 runs: from 17 s (24 atoms, 36 k-points) to 37 s (48 atoms, 6 k-points, cell with vacuum) on 4 vCPUs (AMD EPYC), summing to 81 s.", "r²SCAN single point with band energies, 4 runs (cell with vacuum): from 87 s (72 atoms, 8 k-points, bands at 18 k-points) to 4.3 min (144 atoms, 6 k-points, bands at 14 k-points) on 16 vCPUs (AMD EPYC), summing to 11 min.", "r²SCAN single point with band energies, 2 runs (24 atoms, bands at 1 k-point): 14 s (16 k-points) and 16 s (36 k-points) on 4 vCPUs (AMD EPYC).", "HSE06 single point (24 atoms, 16 k-points): 33 s on 16 vCPUs (AMD EPYC).", "HSE06 single point, 4 runs (cell with vacuum): from 83 s (48 atoms, 6 k-points) to 3.6 min (96 atoms, 4 k-points) on 16 vCPUs (AMD EPYC), summing to 9.2 min.", "Together these used 17 vCPU-hours.", "These runs were for 4 cuts of its faces together."]}}